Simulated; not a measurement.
{"formula": "CuHgInTe3", "space_group": "Cm", "property": "phonon spectrum", "method": {"name": "harmonic phonons by finite displacements in r²SCAN+rVV10", "program": "The DFT code for the forces and phonopy 4.13 for the dynamical matrices, with our own scripts for the force constants, their interpolation and the sums", "known_error": "In our tests on crystals that r²SCAN makes metals without moments, the entropy at 298 K was typically 2% from the measured one and at worst 13% too low (13 crystals), the highest optical frequency at Γ, without any longitudinal shift, typically 4% and at worst 14% (14), and the zone's boundary wasn't tested. Those tests had phonopy's usual interpolation, and not this one, which hasn't been tested against measurement. It's least sure for the softest sound waves, which it can make too stiff or too soft, and so for the displacements, above all in layers, chains or molecules."}, "notes": ["The force constants are from frozen waves at 6 distinct wavevectors, on a superlattice that is at least 8 Å across.", "The electrons are smeared by 0.15 eV, which weakens any anomaly that comes from the Fermi surface.", "On a superlattice under 10 Å across the displacements may be off by 5% or more, since it has few of the long waves on which they rest.", "The sums over the modes are given whether or not the crystal survives to each temperature, and leave out anharmonicity, thermal expansion and the electrons' part.", "The k-points can move a metal's low modes far: in our tests a denser mesh raised one by half in one metal, and made a large imaginary one real in another.", "An instability that the Fermi surface causes between the calculated wavevectors could be missed, as could a weak one to a uniform strain.", "The Debye temperature is that of a Debye spectrum with the same mean frequency, and can lie far from the usual one, which rests on the sound waves.", "Wavevectors q are in the reciprocal axes of the conventional cell.", "The values leave out spin–orbit coupling.", "The remaining notes are on the crystal's structure and ground state.", "r²SCAN+rVV10 puts Cu's and Ag's filled d levels too high, so such a compound's gap is typically 0.6 to 1.1 eV too narrow, and can close."], "caution": "Some of these results are doubtful; see the notes after them.", "values": {"has_imaginary_modes": false, "highest_frequency_cm-1": 182, "optical_frequencies_at_gamma_cm-1": [27, 44, 45, 56, 106, 110, 119, 125, 136, 148, 151, 152, 174, 178, 178], "frequencies_at_zone_boundary_cm-1": {"q = (1, 0, 0)": [20, 29, 29, 37, 38, 48, 71, 79, 113, 119, 130, 140, 151, 152, 156, 176, 179, 182], "q = (0, 0, 1/2)": [20, 27, 35, 36, 38, 45, 78, 88, 108, 118, 124, 142, 151, 151, 158, 176, 179, 181], "q = (1, 0, 1/2)": [21, 28, 33, 35, 40, 45, 76, 88, 107, 118, 132, 136, 151, 152, 158, 175, 179, 181], "q = (1/2, 1/2, 1/2)": [24, 27, 36, 51, 53, 54, 98, 106, 122, 127, 132, 140, 150, 157, 160, 162, 170, 179], "q = (1/2, 1/2, 0)": [25, 33, 35, 48, 54, 56, 95, 102, 121, 130, 136, 139, 150, 159, 161, 163, 169, 180]}, "dispersion_cm-1": {"(ζ, 0, 0)": {"ζ = 0": [0, 0, 0, 27, 44, 45, 56, 106, 110, 119, 125, 136, 148, 151, 152, 175, 178, 178], "ζ = 1/4*": [8, 12, 20, 27, 43, 44, 55, 103, 111, 119, 126, 137, 149, 151, 153, 175, 178, 179], "ζ = 1/2*": [15, 21, 27, 35, 41, 45, 53, 96, 112, 119, 127, 139, 150, 151, 155, 175, 178, 180], "ζ = 3/4*": [19, 28, 28, 37, 39, 49, 60, 87, 113, 119, 129, 140, 151, 151, 156, 176, 179, 182], "ζ = 1": [20, 29, 29, 37, 38, 48, 71, 79, 113, 119, 130, 140, 151, 152, 156, 176, 179, 182]}, "(0, ζ, 0)": {"ζ = 0": [0, 0, 0, 27, 44, 45, 56, 106, 110, 119, 125, 136, 148, 151, 152, 175, 178, 178], "ζ = 1/4*": [23, 26, 34, 46, 50, 59, 65, 108, 114, 125, 128, 135, 146, 153, 159, 171, 174, 179], "ζ = 1/2*": [25, 32, 35, 47, 51, 58, 94, 107, 118, 130, 135, 140, 150, 159, 161, 163, 169, 180], "ζ = 3/4*": [25, 30, 33, 43, 48, 62, 87, 92, 110, 128, 130, 135, 149, 157, 158, 171, 175, 181], "ζ = 1": [20, 29, 29, 37, 38, 48, 71, 79, 113, 119, 130, 140, 151, 152, 156, 176, 179, 182]}, "(0, 0, ζ)": {"ζ = 0": [0, 0, 0, 27, 44, 45, 56, 106, 110, 119, 125, 136, 148, 151, 152, 175, 178, 178], "ζ = 1/8*": [10, 13, 23, 27, 43, 45, 55, 106, 108, 119, 124, 138, 148, 151, 153, 175, 178, 178], "ζ = 1/4*": [18, 24, 29, 37, 42, 47, 52, 104, 107, 118, 123, 141, 149, 151, 156, 175, 179, 179], "ζ = 3/8*": [20, 30, 33, 34, 40, 46, 67, 96, 107, 118, 123, 143, 150, 151, 157, 175, 179, 180], "ζ = 1/2": [20, 27, 35, 36, 38, 45, 78, 88, 108, 118, 124, 142, 151, 151, 158, 176, 179, 181]}}, "density_of_states": {"bin_width_cm-1": 10, "percent_of_modes": [0, 1, 9, 8, 8, 6, 2, 1, 1, 4, 6, 4, 8, 7, 6, 10, 5, 11, 3]}, "mean_frequency_cm-1": 106, "mean_frequency_by_element_cm-1": {"Cu": 123, "Hg": 60, "In": 114, "Te": 112}, "debye_temperature_of_the_mean_frequency_K": 203, "widest_gap_cm-1": 0, "zero_point_energy_meV_per_atom": 19.7, "vibrational_free_energy_meV_per_atom": {"50 K": 17, "100 K": 9, "200 K": -22, "298 K": -65, "600 K": -242, "1000 K": -535}, "vibrational_entropy_J_per_K_mol_atoms": {"50 K": 10.3, "100 K": 21.9, "200 K": 37.2, "298 K": 46.8, "600 K": 63.9, "1000 K": 76.6}, "isochoric_heat_capacity_J_per_K_mol_atoms": {"50 K": 12.8, "100 K": 20.1, "200 K": 23.5, "298 K": 24.3, "600 K": 24.8, "1000 K": 24.9}, "isochoric_specific_heat_at_298_K_J_per_g_K": 0.191, "mean_on_site_force_constant_N_per_m": {"Cu": 66, "Hg": 63, "In": 111, "Te": 113}, "rms_displacement_along_one_axis_at_298_K_Å": {"Cu": 0.145, "Hg": 0.174, "In": 0.132, "Te": 0.126}, "rms_displacement_along_one_axis_at_0_K_Å": {"Cu": 0.054, "Hg": 0.046, "In": 0.044, "Te": 0.041}, "rms_displacement_by_axis_at_298_K_Å": {"Cu": {"a": 0.147, "b": 0.138, "c": 0.151}, "Hg": {"a": 0.157, "b": 0.182, "c": 0.172}, "In": {"a": 0.132, "b": 0.134, "c": 0.134}, "Te": {"a": 0.123, "b": 0.129, "c": 0.127}}}, "structure": {"cell": {"a": 14.804, "b": 4.451, "c": 6.318, "beta": 115.28}, "sites": [["Cu", "2a", 0, 0, 0], ["Hg", "2a", 0.3403, 0, 0.3237], ["In", "2a", 0.6626, 0, 0.6389], ["Te", "2a", 0.1544, 0, 0.9096], ["Te", "2a", 0.5006, 0, 0.2007], ["Te", "2a", 0.845, 0, 0.605]], "relaxed_in": "r²SCAN+rVV10", "starting_structure": "a calculated one, made by putting other elements into a structure from the Materials Project or the Crystallography Open Database and relaxing it with the learned potential PET-OMat"}, "ground_state": {"method": "r²SCAN+rVV10", "program": "dft", "energy_above_hull_meV_per_atom": 4, "magnetic_order": "none"}, "notes_on_the_results": {"notes": ["For the interpolation, each force constant is shared among its pair's periodic images, with weights that fall as the seventh power of their distance, and the shares are then adjusted to meet Born and Huang's conditions of rotational invariance and zero stress. That leaves the modes at the superlattice's own wavevectors as they were calculated.", "The zone's boundary is listed only where a wave doubles the cell. The softest mode there has 74% of its kinetic energy on Hg and 26% on Te, and moves the atoms mostly along b. Hg moves furthest.", "The spectrum has no gap wider than 6 cm⁻¹.", "It's calculated as a metal, without LO–TO splitting, so if the real crystal has a gap, the top of each band of modes may be too low.", "The dispersion's lines are in the reciprocal axes of the conventional cell, and run from Γ up to the wave that doubles the primitive cell. A point with * is interpolated, which is least sure for the lowest branches, and can make a real mode imaginary, or an imaginary one real. On a superlattice under 10 Å across, a low mode with * can be off by half or more, as one was in our test of HfVGe."]}, "run_times": {"this_property": ["r²SCAN+rVV10 single point, 97 runs: from 19 s (6 atoms, 512 k-points) to 72 s (12 atoms, 256 k-points) on 16 vCPUs (AMD EPYC), summing to 73 min.", "phonopy, phonon spectrum and thermal properties from given force constants (6 atoms): 2 s on 4 vCPUs (AMD EPYC).", "phonopy, phonon spectrum and thermal properties from given force constants (6 atoms): 1 s on 1 vCPU (Intel Xeon).", "phonopy, phonon density of states from given force constants (6 atoms): 1 s on 1 vCPU (Intel Xeon).", "phonopy, phonon dispersion from given force constants (6 atoms): 1 s on 1 vCPU (Intel Xeon).", "Together these used 19 vCPU-hours."]}}